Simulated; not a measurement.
{"formula": "Ag2HfF6", "space_group": "P-62m", "property": "effective masses", "method": {"name": "r²SCAN without spin–orbit coupling or phonons, as the bare bands' conductivity masses, averaged over each edge's carriers at 300 K", "program": "The DFT code and BoltzTraP2 26.3.1", "known_error": "We have no test on bands as narrow as its holes', whose masses depend strongly on the functional, and whose real carriers often hop as small polarons, while in our tests the electrons' masses of 12 semiconductors were 8% off HSE06's."}, "notes": ["A carrier's mass is the harmonic mean over directions.", "The distance to the next band is the least at one k-point, among the states within 0.1 eV of the edge.", "Spin–orbit coupling splits a degenerate valence top, and can make the holes' density-of-states mass lighter.", "The remaining notes are on the crystal's structure and ground state.", "r²SCAN puts Cu's and Ag's filled d levels too high, so such a compound's gap is typically 1 to 2 eV too narrow, and can close.", "With spin–orbit coupling a gap in r²SCAN is usually too narrow, so it needn't be nearer the real one than the gap without."], "caution": "The crystal's structure or ground state is in some doubt; see the notes after the results.", "structure": {"cell": {"a": 6.143, "c": 3.411}, "sites": [["Ag", "2c", "1/3", "2/3", 0], ["Hf", "1b", 0, 0, 0.5], ["F", "3f", 0.2279, 0, 0], ["F", "3g", 0.664, 0, 0.5]], "relaxed_in": "r²SCAN", "starting_structure": "a calculated one, made by putting other elements into a structure from the Materials Project or the Crystallography Open Database and relaxing it with the learned potential PET-OMat"}, "values": {"electron_mass_mₑ": 0.56, "electron_masses_by_direction_mₑ": {"in the ab plane": 0.55, "along c": 0.59}, "electron_density_of_states_mass_mₑ": 0.55, "effective_density_of_conduction_states_at_300_K_per_cm3": 1e+19, "conduction_bottom_at": "Γ", "distance_to_the_next_conduction_band_eV": 3.24, "hole_mass_mₑ": 12, "hole_masses_by_direction_mₑ": {"in the ab plane": 8.9, "along c": 47}, "hole_density_of_states_mass_mₑ": 31, "effective_density_of_valence_states_at_300_K_per_cm3": 4.2e+21, "valence_top_at": "A", "distance_to_the_next_valence_band_eV": 0.0}, "ground_state": {"method": "r²SCAN", "program": "dft", "energy_above_hull_meV_per_atom": 15, "magnetic_order": "none"}, "notes_on_the_results": {"notes": ["Two bands meet at the valence top.", "The remaining notes are on the crystal's structure and ground state.", "The crystal lies 15 meV per atom above another structure of this formula, one built by analogy with a form of K₂HfF₆, in space group C2/c."]}, "run_times": {"this_property": ["r²SCAN single point with band energies, 4 runs (9 atoms, 112 k-points): from 6 s (bands at 1 k-point) to 17 s (bands at 209 k-points) on 4 vCPUs (AMD EPYC), summing to 44 s.", "r²SCAN single point with band energies, 2 runs (9 atoms, 112 k-points, bands at 320 k-points): 7 to 11 s each on 16 vCPUs (AMD EPYC).", "BoltzTraP2, band interpolation and Boltzmann transport (9 atoms, 10 bands, 258 irreducible k-points): 8 s on 4 vCPUs (AMD EPYC).", "Together these used 8.3 vCPU-minutes."]}}